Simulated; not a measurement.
{"formula": "As2SeS2", "space_group": "P2_1/c", "property": "Seebeck coefficient against doping and temperature", "of": {"carriers": "holes"}, "method": {"name": "Boltzmann equation at a constant relaxation time, on HSE06's bands with spin–orbit coupling, as our own script fitted them to its levels and r²SCAN's", "program": "The DFT code and BoltzTraP2 26.3.1", "known_error": "In our only tests with gaps over 1 eV in r²SCAN, on three oxides and TiCoSb, whose gaps reach 2.2 eV, it fell short of all 14 measured coefficients, typically by a third. Our checks add no k-points between the lines that a note describes, so a value can occasionally be off by several times what they show, above all where many bands cross near an edge, as in a supercell."}, "notes": ["Each mass is that of one parabolic band with as many holes and the same conductivity or Seebeck coefficient.", "The values without an axis are for grains of all orientations side by side. In so low a symmetry the axes are the conductivity's principal ones, which are found anew at each doping and temperature.", "While one sign of carrier conducts, the coefficient depends on how the relaxation time changes with energy, and not on its length. The second set of values has scattering in proportion to the density of states, which in doped crystals missed measurements by more, nearly always falling short, and sometimes had the wrong sign.", "The highest power factor is sought among the dopings of 10¹⁷ to 10²¹ per cm³ that give the coefficient the carriers' own sign, and leave the Fermi level within 0.5 eV of the gap.", "Doping only moves the Fermi level in the static crystal's bands, which is crude at 10²¹ per cm³. Phonon drag and polarons are left out, and whether the crystal can be so doped or so heated isn't calculated.", "The remaining notes are on the crystal's structure and ground state.", "The gap in r²SCAN+rVV10 is typically 20 to 30% too narrow, by our tests."], "caution": "The crystal's structure or ground state is in some doubt; see the notes after the results.", "structure": {"cell": {"a": 4.483, "b": 9.459, "c": 11.922, "beta": 107.48}, "sites": [["As", "4e", 0.053, 0.1288, 0.2786], ["As", "4e", 0.288, 0.673, 0.9832], ["Se", "4e", 0.1803, 0.0825, 0.6633], ["S", "4e", 0.0603, 0.7044, 0.5987], ["S", "4e", 0.3688, 0.6313, 0.3831]], "relaxed_in": "r²SCAN+rVV10", "starting_structure": "a calculated one from the Materials Project"}, "values": {"net_doping_per_cm3": [1e+18, 1e+19, 1e+20, 1e+21], "seebeck_coefficient_microvolt_per_K": {"300 K": [566, 369, 183, 59], "600 K": [667, 469, 275, 112], "900 K": [725, 527, 331, 152]}, "seebeck_coefficient_with_scattering_by_density_of_states_microvolt_per_K": {"300 K": [501, 305, 123, 12], "600 K": [595, 397, 204, 48], "900 K": [654, 456, 260, 87]}, "seebeck_coefficient_by_axis_microvolt_per_K": {"best conducting": {"300 K": [562, 365, 180, 56], "600 K": [663, 465, 272, 106], "900 K": [721, 523, 327, 147]}, "second": {"300 K": [572, 375, 190, 74], "600 K": [680, 482, 289, 123], "900 K": [734, 536, 340, 154]}, "third": {"300 K": [568, 370, 180, 43], "600 K": [658, 460, 266, 110], "900 K": [723, 525, 329, 158]}}, "conductivity_over_relaxation_time_1e18_per_ohm_m_s": {"300 K": [0.033, 0.33, 3.1, 20], "600 K": [0.025, 0.25, 2.4, 18], "900 K": [0.019, 0.19, 1.9, 15]}, "conductivity_over_relaxation_time_by_axis_1e18_per_ohm_m_s": {"best conducting": {"300 K": [0.049, 0.49, 4.6, 30], "600 K": [0.036, 0.36, 3.4, 25], "900 K": [0.027, 0.27, 2.6, 21]}, "second": {"300 K": [0.026, 0.25, 2.5, 19], "600 K": [0.021, 0.21, 2.0, 17], "900 K": [0.017, 0.17, 1.7, 14]}, "third": {"300 K": [0.025, 0.24, 2.3, 13], "600 K": [0.018, 0.18, 1.7, 11], "900 K": [0.013, 0.13, 1.3, 10]}}, "undoped_seebeck_coefficient_microvolt_per_K": {"900 K": -387}, "undoped_seebeck_coefficient_with_scattering_by_density_of_states_microvolt_per_K": {"900 K": -898}, "undoped_seebeck_coefficient_by_axis_microvolt_per_K": {"best conducting": {"900 K": -668}, "second": {"900 K": -95}, "third": {"900 K": -5}}, "undoped_conductivity_over_relaxation_time_1e18_per_ohm_m_s": {"900 K": 0.00011}, "undoped_conductivity_over_relaxation_time_by_axis_1e18_per_ohm_m_s": {"best conducting": {"900 K": 0.00018}, "second": {"900 K": 8.9e-05}, "third": {"900 K": 6.7e-05}}, "undoped_carriers_of_each_sign_per_cm3": {"900 K": 1800000000000000.0}, "fermi_level_below_the_valence_band_top_eV": {"300 K": [-0.1, -0.04, 0.03, 0.16], "600 K": [-0.27, -0.15, -0.03, 0.13], "900 K": [-0.47, -0.3, -0.11, 0.1]}, "conductivity_mass_in_electron_masses": {"300 K": [0.85, 0.86, 0.9, 1.4], "600 K": [1.1, 1.1, 1.2, 1.6], "900 K": [1.5, 1.5, 1.5, 1.8]}, "seebeck_mass_in_electron_masses": {"300 K": [1.8, 1.8, 1.8, 2.0], "600 K": [1.9, 1.9, 1.9, 2.1], "900 K": [2.0, 2.0, 2.0, 2.1]}, "highest_power_factor_over_relaxation_time_1e10_W_per_m_K2_s": {"300 K": 11, "600 K": 25, "900 K": 36}, "doping_at_that_power_factor_per_cm3": {"300 K": 2e+20, "600 K": 5e+20, "900 K": 8e+20}, "seebeck_coefficient_at_that_power_factor_microvolt_per_K": {"300 K": 146, "600 K": 157, "900 K": 170}, "gap_of_these_bands_eV": 1.8}, "ground_state": {"method": "r²SCAN+rVV10", "program": "dft", "energy_above_hull_meV_per_atom": 20, "magnetic_order": "none"}, "notes_on_the_results": {"notes": ["The bands are r²SCAN's, corrected by a fit to HSE06's own levels at 36 k-points. Near the edges the fit misses a point that is left out of it by about 2 meV, on average.", "The bands have a gap of 1.80 eV, against a gap of 1.26 eV in r²SCAN with spin–orbit coupling.", "Within 0.3 eV of their top, the valence bands have maxima at the zone-boundary point k = (0.5, 0, 0) (one valley) and at a point near k = (0.21, 0, −0.46) (2 valleys, 0.01 eV lower). Here k is in the reciprocal axes of the conventional cell. Valleys with a barrier of under 15 meV between them count as one. Where two bands cross, the interpolation can make the crossing look like a valley.", "The sums count the calculated bands' states within 1.2 eV of the band edges, with BoltzTraP2's limit on the Fermi function's argument (fd._FD_XMAX) set to 60. For the second set, our script finds the mean squared velocity at each energy in bins of 0.005 meV, on up to eight randomly shifted k-meshes.", "BoltzTraP2 interpolated the bands from 1,516 k-points that symmetry leaves distinct, and misses further points near the edges by about 1 meV. The crystal's lattice planes lie up to 11.4 Å apart, so each k-point near a band edge was put on a line of 16 across the zone, at right angles to those planes. As a check, the sums were repeated with lines of half as many, and with a Fourier series that is smoother from one line to the next, each time with other random shifts. That changes the given tables of Seebeck coefficients and conductivities by 3% or less, with a coefficient's size taken as at least 86 μV/K and at most 500.", "The undoped values hang on the gap, and the coefficient above all on the assumption that electrons and holes have the same relaxation time. At 900 K they hold only for a perfect crystal, since a real one's defects can outnumber so few carriers. At 300 and 600 K so few carriers cross the gap that they aren't given.", "The remaining notes are on the crystal's structure and ground state.", "The crystal's relaxation moved far from the starting structure.", "The crystal lies 20 meV per atom above another structure of this formula, one from our own calculations in space group P2_1/c too but with its atoms arranged differently."]}, "run_times": {"this_property": ["r²SCAN single point (20 atoms, 20 k-points): 13 s on 4 vCPUs (AMD EPYC).", "r²SCAN single point (20 atoms, 84 k-points): 14 s on 16 vCPUs (AMD EPYC).", "r²SCAN single point with band energies, 2 runs (20 atoms, 20 k-points): 9 s (bands at 19 k-points) and 15 s (bands at 63 k-points) on 16 vCPUs (AMD EPYC).", "r²SCAN+SOC single point with band energies, 9 runs (20 atoms, 20 k-points): from 23 s (bands at 4 k-points) to 97 s (bands at 58 k-points) on 16 vCPUs, summing to 9.2 min.", "Gaussian-process model of a hybrid's correction to the bands, 3 runs: 2 to 3 s each on 4 vCPUs (AMD EPYC), summing to 7 s.", "HSE06+SOC single point with band energies, 4 runs (20 atoms, 8 k-points, light settings): from 2.0 min to 3.3 min (both of those: bands at 6 k-points) on 32 vCPUs (Intel Xeon), summing to 11 min.", "r²SCAN+SOC single point with band energies, 19 runs (20 atoms, 20 k-points): from 59 s (bands at 66 k-points) to 8.4 min (bands at 65 k-points) on 16 vCPUs (Intel Xeon), summing to 59 min.", "BoltzTraP2, band interpolation and Boltzmann transport, 3 runs (20 atoms, 16 bands): from 20 s (764 irreducible k-points) to 51 s (1,516 irreducible k-points) on 4 vCPUs (AMD EPYC), summing to 1.9 min.", "BoltzTraP2, band interpolation and search for valleys (20 atoms, 16 bands, 280 irreducible k-points): 5 s on 4 vCPUs (AMD EPYC).", "Together these used 24 vCPU-hours."]}}